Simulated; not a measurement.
{"film": "Rh", "face": "Rh(111)", "precursor": "Rh(C2H4)2(acac)", "co_reactants": ["NH3", "H2"], "abbreviations": {"Hacac": "acetylacetone (enol), C5H8O2", "acac": "acetylacetonate, C5H7O2"}, "about": "A calculated cycle of thermal atomic layer deposition (ALD), in growth on one face of the film itself, so it says nothing of nucleation on another material. Its values are calculated, and use a measurement only where they say so. The precursor and the process may never have been tried, and volatility wasn't calculated. * marks an adsorbed species, (g) a gas and (s) a solid. Formulas show which atoms are joined, and no multiple bonds.", "caveat": "In rev-vdW-DF2's tests of this slab with Cl, CO and an adatom, a finer k-mesh than the energies' moved an energy of adsorption by up to 0.01 eV (0.6%), a wider cell (where the site was the same) by 0.04 eV (2.1%), and more held layers by 0.06 eV (3.0%), where the percentages are of those energies' mean size. The clean slab has no moment in rev-vdW-DF2, but r²SCAN+rVV10 has a magnetic state that is 3 meV an atom lower, which isn't used.", "series": ["Thermal ALD on Rh(111) with NH3 and then H2, in which the metal's precursor changes", "Thermal ALD on Rh(111) from Rh(C2H4)2(acac), in which the co-reactant changes", "Thermal ALD from Rh(C2H4)2(acac) and NH3 and then H2, in which the film or its face changes"], "conditions": "Rh(C2H4)2(acac) at 10 Pa for 2 s, then NH3 at 100 Pa for 10 s, then H2 at 100 Pa for 10 s, each followed by 5 s in vacuum.", "method": {"slab": "The slab was cut from the crystal at rev-vdW-DF2's lattice (a = 3.811 Å), and is 6.6 Å thick, with its lowest 50% of atoms held.", "dft": "Plane-wave PAW DFT in our DFT code. Each adsorbed fragment and each step was calculated alone on a slab about 11 to 14 Å wide. Learned potentials proposed poses and paths, and rev-vdW-DF2 gave the structures and the adsorbates' harmonic vibrations. r²SCAN+rVV10, optB88-vdW and RPBE are single points on those. optB88-vdW is close kin to rev-vdW-DF2, so their agreement shows little. RPBE has no dispersion, and can leave a molecule unbound on those structures, which acts as a false barrier to its landing, so its kinetics means little for bulky precursors.", "network": "The steps were listed by rule: the loss of each ligand, the scissions of small fragments, chosen transfers of H and of ligands, and the ways to volatile products. A step outside that list may be faster. A metal complex or silane that any of our cycles doses is taken only in the pose in which it lands, even where a step makes it on the face. Some have a form that is lower by 0.2 to about 2 eV, so such a step can be far too slow. A larger ligand breaks down only by the one or two routes that a rough search with the learned potential PET-MAD found easiest, and takes H in one order. That choice matters: for one Ru precursor, adding other cycles' carbon fragments cut the growth 7 to 600 times, and the precursor's own deposition thousands of times.", "rates": "Harmonic transition-state theory, on the adsorbates' own modes less a saddle's lowest, with those under 50 cm⁻¹ raised to that, and ideal gases with their full entropy. There's no tunnelling, and equivalent paths count once. Diffusion and a molecule's landing in its adsorbed state are assumed to have no barrier. An atom joins or leaves a solid, with no barrier, as a bare adatom. On a flat face a lone one usually lies well above the solid, so the last ligand may leave more easily at a real step or island. A metal atom can also do so with one of the face's O, as at a kink, and in a further run with one halogen. Either can give etching, which may or may not be real. Where DFT's layers of a compound film's own elements, or of Al or Zn, gather into islands, atoms also pass straight between those and the solids, which can speed etching as well as growth, though a step's values are a lone adatom's. Other atoms first have to leave theirs.", "simulation": "Our own mean-field rate equations, with 15 sites a nm² and nothing fitted to measurements, ran from the clean face for up to 100 cycles. Residues can go on building up for thousands, so even a growth that isn't marked as still changing may later fall, or stop. By-products never return, one with a metal, Si or B but no C or H leaves no faster than its vapour pressure in that functional allows (where it isn't also a reactant, and the calculated solids and 100 Pa of O2 can make it up; RPBE's is often many powers of ten above the others', and can give false etching), and the face keeps its structure. In a cycle, residues stay on top and block the face, and a solid that their chemical potentials favour is only noted. The precursor was also run by itself, on the steps that all its cycles on this face share, and once more with its metal's carbides, nitrides, oxides and phosphides free to grow and one atomic layer of the film within reach. Any carbon of its own can also become graphite, with no barrier, in a third such run, and in no other. In those three its own O, and its N except on a nitride, are crowded as its other fragments are. No other solid has a surface of its own, so the model can miss the growth of an oxide that ends a real window. The cycles ended sooner only where they repeated exactly, or were very slow to integrate. Any others are marked as still changing if their deposit varied by over 5% plus 0.005 atoms a nm² in the last 30, unless they swing. A swing's mean can depend on the time steps. Bare foreign adatoms that are under 1e-20 a site name no solid, unless the face also holds islands of them, or bare carbon chains.", "crowding": "A fragment's binding weakens as in DFT's layers of it, or of one with the same two or more atoms other than H, and steeply beyond the densest, which a small cell can make too sharp for a large ligand. Any other, and NH3, is raised by the layer's spreading pressure times its van der Waals footprint, and if it's volatile by at most its binding. Any attraction in DFT's layers is left out, unless single atoms gather into islands. A gas with a calculated vapour pressure counts as volatile above 1e-4 Pa, a sharp switch that can itself start or stop the growth. Only this cycle's own layers lend their curves, so another cycle on this face may crowd the same fragment differently. A molecule that may lie on top of the layer takes almost no room, so one that evaporates slowly can pile up past a layer. A metal complex's saddle is raised as its reactants are, and any other by the mean of its two sides. There are no hydrogen bonds between unlike species, so NH3 and H2O are hindered too much. In 5678 of our rev-vdW-DF2 calculations of a fragment or a saddle in a layer of another, made after this rule was chosen, the mean rise was 0.52 eV, and 0.80 eV by this rule, whose mean error was 0.50 eV (77% of the rises' mean size). 40% of those layers were of O, CO, Cl or F, and 75% on pure metals. A full layer can jam, since a step's products need their whole size in it, which can give a false lack of growth. Growth can be very sensitive to those sizes: making one residue 7% smaller cut one cycle's a hundredfold, and giving fragments that differ only in H their own sizes, in place of one, moved some onsets by over 200 K, in several functionals alike. The model also assumes that H crowds only H, that bare metal atoms crowd only each other, that a co-reactant's own O, N, halogen, Si, B, Al or Zn species crowd only each other (but for O beside a halide or oxide precursor), and that all the rest crowd each other. In DFT's layers those groups do crowd each other. The assumption stands in for a real layer's defects and for reactions on top of it, so the groups' amounts can add up to more than a real face holds. One further run has a single group. Where a layer was calculated in two cells, and its lone fragment binds more strongly in the wider one than in the narrower, that gain is left out, as is any smaller repulsion."}, "checks_against_measurements": ["This model missed our pass mark against published processes (70% of each outcome right, and temperatures within 50 K, better than guessing their median and 75% in order). So did an earlier version, whose cases guided its changes. It ran at its own doses, on flat faces, and is fitted to no case, but wasn't built blind to any. Growth counted, self-limited or not, at any temperature that the paper tried, unless one foreign solid stayed favoured. The figures are rev-vdW-DF2's. Its new cases are too few for a pass. Of 6 processes that grew the metal, it grew it in 3, but all of those are just old cases with one more dose. In 6 that grew an oxide or a nitride, it grew no metal, but nothing else either. For 7 precursors, its temperatures of decomposition were a mean 219 K from the published ones (42% of the absolute temperature; +162 K with its sign), or 120 K (23%; +40 K) if their carbon can become graphite, against 85 K for guessing their median. Many of the published ones are only upper bounds, and one is disputed. On the old cases, which are no test of the changes, it grew the metal in 19 of the 24 that did (RPBE in 4, and rev-vdW-DF2 in 2 if every adsorbate crowds every other), and wrongly in 3 of the 11 that didn't. It was off by 78 K (16%; +58 K) in 18 lowest reported temperatures of growth, against 47 K for guessing, and by 267 K (50%; +255 K) in 8 of decomposition, or 126 K (24%; +37 K) with graphite, against 86 K. Temperatures outside 50 to 650 °C count as those ends, and without graphite 9 of the 15 precursors didn't decompose below 650 °C. Most of the processes that grew the metal burn the ligands of Ru, Rh or Ir, and none confirms the model's growth from a chloride, or of a silicide or an aluminide.", "Against the tabulated enthalpies of 26 whole reactions of 12 precursors (halides, carbonyls and RuO₄), for each molecule of precursor, the mean absolute error was 1.57 eV (47% of the mean size) in rev-vdW-DF2, 1.59 (47%) in r²SCAN+rVV10, 1.94 (57%) in optB88-vdW and 1.76 (52%) in RPBE. Every one was too far uphill in every method, so the methods' spread doesn't show this error. VASP repeated three of them in all but RPBE, and was a further 0.05 to 0.36 eV uphill (2% to 13% of the error). In rev-vdW-DF2, 93 differences between them of over 0.3 eV (5.1 on average) were 15% off, and 95% had the right sign. So rev-vdW-DF2 missed our pass mark (0.5 eV and 15%). For 3 that burn two precursors' ligands, the mean absolute error was 5.53 eV (8.9% of the mean size) in rev-vdW-DF2, 4.46 (7.1%) in r²SCAN+rVV10, 5.67 (9.1%) in optB88-vdW and 4.88 (7.8%) in RPBE. So rev-vdW-DF2 missed our pass mark (the same).", "Against 15 barriers of small molecules on Ru, Rh, Ir and NiAl, derived from measurements (three are those of functionals that match molecular beams, one of them RPBE), the mean absolute error was 0.41 eV (46% of the mean size) in rev-vdW-DF2, 0.50 (55%) in r²SCAN+rVV10, 0.35 (39%) in optB88-vdW and 0.16 (18%) in RPBE. On average rev-vdW-DF2 put the 7 from the gas 0.56 eV (77%) too low, the 5 splittings on the surface 0.29 eV (31%) too low and the 3 recombinations 0.28 eV (22%) too high. In rev-vdW-DF2, 29 differences between them of over 0.2 eV (0.87 on average) were 58% off, and 86% had the right sign. So rev-vdW-DF2 missed our pass mark (0.2 eV and 25%, with differences under 50% off and 85% right in sign). RPBE met it. Trends between faces are barely tested. No measured case had a halogen, a precursor or a large ligand, or was on Mo or a silicide.", "Against 9 binding energies of H, O and small molecules on Ru, Rh and Ir, derived from measurements, the mean absolute error was 0.33 eV (29% of the mean size) in rev-vdW-DF2, 0.49 (43%) in r²SCAN+rVV10, 0.33 (29%) in optB88-vdW and 0.29 (25%) in RPBE. In rev-vdW-DF2, all of them were too strong. RPBE's error is mostly that of NH₃ and two alkanes, which it binds too weakly or not at all. In rev-vdW-DF2, 7 differences between them of over 0.2 eV (0.61 on average) were 25% off, and 100% had the right sign. So rev-vdW-DF2 missed our pass mark (0.2 eV and 25%, with differences under 50% off and 85% right in sign). Trends between faces are barely tested. No measured case had a halogen, a precursor or a large ligand, or was on Mo or a compound."], "this_network": {"fragments": 66, "steps": {"with a saddle": 103, "with an estimated top": 1}, "layers": 18}, "how_steps_are_given": "Each functional's list is the reaction energy and the barrier (electronic, in eV), and log10 of the rate constant per second at 200, 300 and 400 °C. All are for the bare face, and count from reactants that lie apart, so crowding changes them. A rate is the constant times each reactant's coverage, and a landing's is for one site at its dose's pressure. The bonds and the prefactor are rev-vdW-DF2's, and the prefactor goes with the electronic barrier at 300 °C. The lists of fastest steps rank only scissions, chosen transfers and desorption, and not additions or most other reverse steps, which may be faster.", "cycle": {"simulation": "rev-vdW-DF2's at 275 °C", "outcome": "self-limited growth", "its last cycle's balance for each Rh atom, to two figures, without traces but with side reactions, which an endless supply of gas can make huge": "Rh(C2H4)2(acac)(g) + 0.37 H2(g) + 1.6 NH3(g) → Rh(s) + 0.69 C2H4(g) + 1.6 HCN(g) + 2 CO(g) + 4 CH4(g)", "route": "One closed route along that cycle's net flows, for one unit of Rh. Others run beside it, so its net reaction needn't be the balance. On balance this route takes up no NH3.", "net": {"reaction": "Rh(C2H4)2(acac)(g) + 5/2 H2(g) → Rh(s) + 2 C2H4(g) + 2 CO(g) + 3 CH4(g)", "electronic energy, and free energy at 200, 300 and 400 °C with each gas at 1 bar, in eV": {"rev-vdW-DF2": [0.12, -2.62, -3.2, -3.75], "r²SCAN+rVV10": [0.23, -2.51, -3.09, -3.64], "optB88-vdW": [0.05, -2.69, -3.26, -3.82], "RPBE": [-0.98, -3.73, -4.3, -4.86]}, "agreement": "The functionals agree on the sign at 300 °C, where they differ by up to 1.21 eV, or 35% of its mean size.", "by_other_methods": {"about": "Enthalpy at 298 K, partly from measurement. The gases and the solid's free atoms are in each method, in Gaussians, with rev-vdW-DF2's vibrations. The atoms condense by their elements' measured enthalpies of sublimation (CRC Handbook, 2000), and a compound forms from its elements in rev-vdW-DF2. It has no spin–orbit coupling, whose lowering of a heavy atom would put deposition further downhill. No rate or simulation uses it. Against the tabulated enthalpies of 12 reductions of gaseous halides and oxides by H₂, the mean absolute error was 0.46 eV (20% of the mean size) in ωB97M-V, 0.55 (23%) in ωB97M(2) and 0.35 (15%) in CCSD(T). So ωB97M-V missed our pass mark (0.5 eV and 15%). On the 26 reactions by which the slabs' methods were checked, the mean absolute error was 0.72 eV (21% of the mean size) in ωB97M-V, 0.85 (25%) in ωB97M(2) and 0.32 (9.4%) in CCSD(T). On the 3 that burn ligands, the mean absolute error was 1.68 eV (2.7% of the mean size) in ωB97M-V, 1.68 (2.7%) in ωB97M(2) and 0.32 (2.1%) in CCSD(T) (on the 1 that gave a value). No scored case had Rh or Ir.", "enthalpy_at_25_°C_eV": {"CCSD(T)": -1.0, "ωB97M-V": -1.26, "ωB97M(2)": -0.8}}}, "doses": [{"dose": "Rh(C2H4)2(acac)", "sum": "Rh(C2H4)2(acac)(g) → Rh(s) + 2 C2H4(g) + 2 CO(g) + 2 H2(g) + 3 CH*", "steps": [{"step": "Rh(C2H4)2(acac)(g) → Rh(C2H4)2(acac)*", "rev-vdW-DF2": [-2.46, 0.0, 3.7, 3.7, 3.6], "r²SCAN+rVV10": [-3.12, 0.0, 3.7, 3.7, 3.6], "optB88-vdW": [-2.48, 0.0, 3.7, 3.7, 3.6], "RPBE": [0.47, 0.47, -8.3, -7.4, -6.8]}, {"step": "Rh(C2H4)2(acac)* → Rh(CH3C(O)CHC(CH2)O)(C2H4)2* + H*", "rev-vdW-DF2": [-0.34, 0.45, 9.5, 10.1, 10.5], "r²SCAN+rVV10": [-0.42, 0.39, 10.1, 10.6, 10.9], "optB88-vdW": [-0.22, 0.54, 8.4, 9.2, 9.8], "RPBE": [-0.2, 0.55, 8.3, 9.1, 9.7], "bonds_at_the_saddle": "C–H 1.40 Å", "log10_prefactor": 14.0}, {"step": "Rh(CH3C(O)CHC(CH2)O)(C2H4)2* → Rh(C2H4)2* + CH3C(O)CHC(CH2)O*", "rev-vdW-DF2": [0.05, 0.43, 9.0, 9.8, 10.4], "r²SCAN+rVV10": [0.03, 0.37, 9.6, 10.3, 10.8], "optB88-vdW": [0.04, 0.36, 9.7, 10.4, 10.9], "RPBE": [-0.23, 0.31, 10.2, 10.8, 11.2], "bonds_at_the_saddle": "Rh–O 2.47 Å", "log10_prefactor": 13.6}, {"step": "CH3C(O)CHC(CH2)O* → CH2C(O)CHC(CH2)O* + H*", "rev-vdW-DF2": [-0.4, 0.26, 10.7, 10.9, 11.1], "r²SCAN+rVV10": [-0.52, 0.2, 11.3, 11.4, 11.6], "optB88-vdW": [-0.29, 0.39, 9.3, 9.8, 10.2], "RPBE": [-0.12, 0.52, 7.9, 8.7, 9.2], "bonds_at_the_saddle": "C–H 1.44 Å", "log10_prefactor": 13.2}, {"step": "CH2C(O)CHC(CH2)O* → CH2C(O)CHC(CH)O* + H*", "rev-vdW-DF2": [0.54, 1.13, 3.2, 5.1, 6.4], "r²SCAN+rVV10": [0.63, 1.24, 2.0, 4.1, 5.5], "optB88-vdW": [0.62, 1.2, 2.4, 4.4, 5.8], "RPBE": [0.38, 0.99, 4.7, 6.3, 7.4], "bonds_at_the_saddle": "C–H 1.58 Å", "log10_prefactor": 15.0}, {"step": "CH2C(O)CHC(CH)O* → CH2C(O)CHCO* + CH*", "rev-vdW-DF2": [-0.68, 0.52, 7.8, 8.7, 9.4], "r²SCAN+rVV10": [-0.86, 0.52, 7.8, 8.7, 9.4], "optB88-vdW": [-0.59, 0.6, 7.0, 8.1, 8.8], "RPBE": [-0.45, 0.65, 6.4, 7.6, 8.4], "bonds_at_the_saddle": "C–C 1.82 Å", "log10_prefactor": 13.3}, {"step": "Rh(C2H4)2* → Rh(C2H4)* + C2H4*", "rev-vdW-DF2": [-0.11, 0.09, 11.3, 11.4, 11.5], "r²SCAN+rVV10": [-0.08, 0.11, 11.2, 11.4, 11.5], "optB88-vdW": [-0.11, 0.11, 11.2, 11.3, 11.4], "RPBE": [-0.23, 0.16, 10.7, 10.9, 11.1], "bonds_at_the_saddle": "Rh–C 2.60 Å", "log10_prefactor": 12.3}, {"step": "CH2C(O)CHCO* → CH2C(CH)O* + CO*", "rev-vdW-DF2": [-0.26, 0.82, 5.4, 6.9, 7.9], "r²SCAN+rVV10": [-0.28, 0.91, 4.4, 6.1, 7.3], "optB88-vdW": [-0.23, 0.81, 5.5, 7.0, 8.0], "RPBE": [-0.44, 0.6, 7.7, 8.8, 9.6], "bonds_at_the_saddle": "C–C 1.83 Å", "log10_prefactor": 14.1}, {"step": "CH2C(CH)O* → CH2C(C)O* + H*", "rev-vdW-DF2": [-0.1, 0.45, 10.3, 10.9, 11.4], "r²SCAN+rVV10": [-0.17, 0.56, 9.1, 10.0, 10.6], "optB88-vdW": [-0.02, 0.47, 10.1, 10.8, 11.3], "RPBE": [-0.04, 0.23, 12.6, 12.9, 13.1], "bonds_at_the_saddle": "C–H 1.55 Å", "log10_prefactor": 14.9}, {"step": "CH2C(C)O* → CH2CO* + C*", "rev-vdW-DF2": [-0.29, 0.55, 8.4, 9.3, 10.0], "r²SCAN+rVV10": [-0.39, 0.65, 7.3, 8.5, 9.3], "optB88-vdW": [-0.27, 0.54, 8.5, 9.4, 10.1], "RPBE": [-0.27, 0.39, 10.1, 10.8, 11.2], "bonds_at_the_saddle": "C–C 1.99 Å", "log10_prefactor": 14.2}, {"step": "Rh(C2H4)* → Rh* + C2H4*", "rev-vdW-DF2": [0.35, 0.52, 6.8, 7.7, 8.4], "r²SCAN+rVV10": [0.32, 0.46, 7.4, 8.2, 8.8], "optB88-vdW": [0.35, 0.52, 6.7, 7.7, 8.3], "RPBE": [0.61, 0.83, 3.4, 4.9, 6.0], "bonds_at_the_saddle": "Rh–C 2.78 Å", "log10_prefactor": 12.3}, {"step": "CH2CO* → CHCO* + H*", "rev-vdW-DF2": [-0.17, 0.5, 9.6, 10.3, 10.8], "r²SCAN+rVV10": [-0.14, 0.56, 8.9, 9.7, 10.3], "optB88-vdW": [-0.12, 0.55, 9.0, 9.8, 10.4], "RPBE": [-0.26, 0.4, 10.6, 11.2, 11.6], "bonds_at_the_saddle": "C–H 1.54 Å", "log10_prefactor": 14.7}, {"step": "CHCO* → CO* + CH*", "rev-vdW-DF2": [-1.19, 0.24, 11.0, 11.4, 11.7], "r²SCAN+rVV10": [-1.33, 0.2, 11.4, 11.8, 12.0], "optB88-vdW": [-1.13, 0.32, 10.1, 10.7, 11.0], "RPBE": [-1.11, 0.31, 10.2, 10.8, 11.1], "bonds_at_the_saddle": "C–C 1.59 Å", "log10_prefactor": 13.5}, {"step": "C2H4* → C2H4(g)", "times": "2", "rev-vdW-DF2": [1.26, 1.26, 3.3, 5.4, 6.9], "r²SCAN+rVV10": [1.49, 1.49, 0.7, 3.3, 5.1], "optB88-vdW": [1.23, 1.23, 3.6, 5.7, 7.2], "RPBE": [0.51, 0.51, 11.2, 12.0, 12.5], "log10_prefactor": 16.5}, {"step": "CO* → CO(g)", "times": "2", "rev-vdW-DF2": [2.1, 2.1, -5.7, -1.9, 0.7], "r²SCAN+rVV10": [2.3, 2.3, -7.8, -3.7, -0.8], "optB88-vdW": [2.0, 2.0, -4.6, -1.0, 1.5], "RPBE": [1.58, 1.58, -0.2, 2.7, 4.6], "log10_prefactor": 16.6}, {"step": "C* + H* → CH*", "rev-vdW-DF2": [-0.28, 0.74, 5.5, 6.9, 7.8], "r²SCAN+rVV10": [-0.17, 0.82, 4.7, 6.2, 7.3], "optB88-vdW": [-0.35, 0.74, 5.5, 6.9, 7.9], "RPBE": [-0.37, 0.73, 5.6, 7.0, 8.0], "bonds_at_the_saddle": "C–H 1.61 Å", "log10_prefactor": 13.4}, {"step": "2 H* → H2*, with no saddle by assumption", "times": "2", "note": "Many starts of H2* fell apart as they relaxed on the learned potential PET-MAD, so the simulation lets it split and rejoin with no saddle, beside any path that has one. DFT didn't test that.", "reaction_energy_eV": {"rev-vdW-DF2": 0.57, "r²SCAN+rVV10": 0.62, "optB88-vdW": 0.53, "RPBE": 0.53}}, {"step": "H2* → H2(g)", "times": "2", "rev-vdW-DF2": [0.47, 0.47, 9.4, 10.2, 10.7], "r²SCAN+rVV10": [0.65, 0.65, 7.4, 8.6, 9.3], "optB88-vdW": [0.39, 0.39, 10.3, 10.9, 11.3], "RPBE": [0.22, 0.22, 12.0, 12.3, 12.6], "log10_prefactor": 14.3}, {"step": "Rh* → Rh(s)", "reaction_energy_eV": {"rev-vdW-DF2": -1.55, "r²SCAN+rVV10": -1.62, "optB88-vdW": -1.47, "RPBE": -1.36}}]}, {"dose": "H2", "sum": "9/2 H2(g) + 3 CH* → 3 CH4(g)", "steps": [{"step": "H2(g) → H2*", "times": "9/2", "rev-vdW-DF2": [-0.47, 0.0, 5.8, 5.7, 5.7], "r²SCAN+rVV10": [-0.65, 0.0, 5.8, 5.7, 5.7], "optB88-vdW": [-0.39, 0.0, 5.8, 5.7, 5.7], "RPBE": [-0.22, 0.0, 5.8, 5.7, 5.7]}, {"step": "H2* → 2 H*", "times": "9/2", "rev-vdW-DF2": [-0.57, 0.02, 13.0, 13.1, 13.1], "r²SCAN+rVV10": [-0.62, 0.01, 13.0, 13.1, 13.1], "optB88-vdW": [-0.53, 0.04, 13.0, 13.1, 13.1], "RPBE": [-0.53, 0.03, 13.0, 13.1, 13.1], "bonds_at_the_saddle": "H–H 1.17 Å", "log10_prefactor": 13.3}, {"step": "CH* + H* → CH2*", "times": "3", "rev-vdW-DF2": [0.59, 0.64, 6.3, 7.5, 8.4], "r²SCAN+rVV10": [0.65, 0.69, 5.7, 7.1, 8.0], "optB88-vdW": [0.56, 0.64, 6.3, 7.6, 8.4], "RPBE": [0.55, 0.62, 6.6, 7.8, 8.6], "bonds_at_the_saddle": "C–H 1.44 Å", "log10_prefactor": 13.2}, {"step": "CH2* + H* → CH3*", "times": "3", "rev-vdW-DF2": [0.18, 0.59, 6.7, 7.9, 8.7], "r²SCAN+rVV10": [0.23, 0.64, 6.1, 7.4, 8.3], "optB88-vdW": [0.12, 0.58, 6.8, 7.9, 8.8], "RPBE": [0.14, 0.58, 6.8, 7.9, 8.8], "bonds_at_the_saddle": "C–H 1.58 Å", "log10_prefactor": 13.1}, {"step": "CH3* + H* → CH4*", "times": "3", "rev-vdW-DF2": [0.05, 0.67, 6.7, 8.0, 9.0], "r²SCAN+rVV10": [0.22, 0.79, 5.3, 6.9, 8.1], "optB88-vdW": [-0.15, 0.57, 7.7, 8.9, 9.8], "RPBE": [-0.47, 0.44, 9.0, 10.0, 10.7], "bonds_at_the_saddle": "C–H 1.55 Å", "log10_prefactor": 13.9}, {"step": "CH4* → CH4(g)", "times": "3", "rev-vdW-DF2": [0.14, 0.14, 11.2, 11.3, 11.3], "r²SCAN+rVV10": [0.21, 0.21, 10.6, 10.8, 10.9], "optB88-vdW": [0.19, 0.19, 10.8, 10.9, 11.0], "RPBE": [-0.11, 0.0, 13.0, 13.1, 13.1], "log10_prefactor": 12.6}]}]}, "competing_reactions": {"fastest_steps_of_each_reactant_and_ligand": {"Rh(C2H4)2(acac)*": [{"step": "Rh(C2H4)2(acac)* → Rh(CH3C(O)CHC(CH2)O)(C2H4)2* + H*", "values": "as above"}, {"step": "Rh(C2H4)2(acac)* → Rh(C2H4)(acac)* + C2H4*", "note": "Its top is the highest of several saddles.", "rev-vdW-DF2": [-0.13, 0.38, 9.3, 10.0, 10.4], "r²SCAN+rVV10": [-0.14, 0.44, 8.7, 9.4, 10.0], "optB88-vdW": [-0.09, 0.43, 8.8, 9.6, 10.1], "RPBE": [-0.2, 0.51, 8.0, 8.9, 9.5], "bonds_at_the_saddle": "Rh–C 2.12 Å", "log10_prefactor": 13.3}, {"step": "Rh(C2H4)2(acac)* → Rh(C2H4)2* + acac*", "rev-vdW-DF2": [0.0, 0.45, 9.1, 9.9, 10.5], "r²SCAN+rVV10": [0.02, 0.56, 7.9, 8.9, 9.7], "optB88-vdW": [0.07, 0.45, 9.0, 9.9, 10.5], "RPBE": [-0.17, 0.38, 9.8, 10.5, 11.0], "bonds_at_the_saddle": "Rh–O 2.90 Å", "log10_prefactor": 13.9}, {"step": "Rh(C2H4)2(acac)* → Rh(C2H4)2(acac)(g)", "rev-vdW-DF2": [2.46, 2.46, -6.2, -1.6, 1.6], "r²SCAN+rVV10": [3.12, 3.12, -13.2, -7.4, -3.3], "optB88-vdW": [2.48, 2.48, -6.4, -1.8, 1.4], "RPBE": [-0.47, 0.0, 13.0, 13.1, 13.1], "log10_prefactor": 20.0}], "NH3*": [{"step": "NH3* → NH3(g)", "rev-vdW-DF2": [1.14, 1.14, 4.3, 6.2, 7.5], "r²SCAN+rVV10": [1.26, 1.26, 3.0, 5.1, 6.5], "optB88-vdW": [1.13, 1.13, 4.4, 6.2, 7.5], "RPBE": [0.59, 0.59, 10.1, 11.0, 11.6], "log10_prefactor": 16.2}, {"step": "acac* + NH3* → Hacac* + NH2*", "rev-vdW-DF2": [0.24, 0.91, 2.9, 4.5, 5.6], "r²SCAN+rVV10": [0.23, 0.92, 2.8, 4.3, 5.5], "optB88-vdW": [0.29, 0.9, 3.0, 4.6, 5.7], "RPBE": [0.36, 0.97, 2.2, 3.9, 5.1], "bonds_at_the_saddle": "N–H 1.76 Å, O–H 1.02 Å", "log10_prefactor": 12.5}, {"step": "NH3* + O* → NH2* + OH*", "rev-vdW-DF2": [0.42, 1.04, 2.2, 4.0, 5.2], "r²SCAN+rVV10": [0.34, 1.04, 2.1, 3.9, 5.2], "optB88-vdW": [0.44, 1.03, 2.2, 4.0, 5.3], "RPBE": [0.59, 1.06, 1.9, 3.7, 5.0], "bonds_at_the_saddle": "N–H 2.11 Å, H–O 0.99 Å", "log10_prefactor": 13.1}, {"step": "NH3* → NH2* + H*", "rev-vdW-DF2": [0.13, 1.37, -0.7, 1.6, 3.2], "r²SCAN+rVV10": [0.05, 1.38, -0.8, 1.5, 3.1], "optB88-vdW": [0.19, 1.42, -1.3, 1.1, 2.7], "RPBE": [0.29, 1.52, -2.3, 0.2, 2.0], "bonds_at_the_saddle": "N–H 1.43 Å", "log10_prefactor": 13.6}], "H2*": [{"step": "H2* → 2 H*", "values": "as above"}, {"step": "H2* → H2(g)", "values": "as above"}], "C2H4*": [{"step": "C2H4* → CH2CH* + H*", "rev-vdW-DF2": [-0.07, 0.45, 9.0, 9.5, 9.9], "r²SCAN+rVV10": [-0.17, 0.44, 9.0, 9.6, 10.0], "optB88-vdW": [0.08, 0.56, 7.8, 8.6, 9.1], "RPBE": [0.13, 0.62, 7.2, 8.1, 8.7], "bonds_at_the_saddle": "C–H 1.61 Å", "log10_prefactor": 13.5}, {"step": "C2H4* → C2H4(g)", "values": "as above"}, {"step": "C2H4* → 2 CH2*", "rev-vdW-DF2": [0.23, 1.23, 0.4, 2.6, 4.1], "r²SCAN+rVV10": [0.11, 1.25, 0.2, 2.4, 3.9], "optB88-vdW": [0.42, 1.32, -0.6, 1.7, 3.4], "RPBE": [0.47, 1.39, -1.3, 1.1, 2.8], "bonds_at_the_saddle": "C–C 1.97 Å", "log10_prefactor": 13.4}], "acac*": [{"step": "acac* → CH3C(O)CHC(CH2)O* + H*", "rev-vdW-DF2": [-0.29, 0.39, 10.5, 11.1, 11.4], "r²SCAN+rVV10": [-0.41, 0.32, 11.2, 11.6, 11.9], "optB88-vdW": [-0.25, 0.46, 9.8, 10.4, 10.9], "RPBE": [-0.26, 0.43, 10.1, 10.7, 11.2], "bonds_at_the_saddle": "C–H 1.42 Å", "log10_prefactor": 14.5}, {"step": "acac* + NH3* → Hacac* + NH2*", "values": "as above"}]}, "the_precursor_alone": {"about": "One dose and purge of the precursor on the clean face at 400 °C, in rev-vdW-DF2's simulation.", "gases_given_off_less_taken_up_per_nm2": {"H2(g)": 11, "CO(g)": 4.7, "C2H4(g)": 3.1, "Rh(C2H4)2(acac)(g)": -2.4, "C2H2(g)": 0.052, "CH2CO(g)": 0.022}, "left_on_each_nm2": {"C2*": 4.1, "C*": 1.8, "CHC*": 0.056}, "one_of_its_routes": "Rh(C2H4)2(acac)(g) → Rh(s) + 2 C2H4(g) + 2 CO(g) + 7/2 H2(g) + 3/2 C2*", "steps": [{"step": "Rh(C2H4)2(acac)(g) → Rh(C2H4)2(acac)*", "values": "as above"}, {"step": "Rh(C2H4)2(acac)* → Rh(C2H4)2* + acac*", "values": "as above"}, {"step": "acac* → CH3C(O)CHC(CH2)O* + H*", "values": "as above"}, {"step": "CH3C(O)CHC(CH2)O* → CH2C(O)CHC(CH2)O* + H*", "values": "as above"}, {"step": "CH2C(O)CHC(CH2)O* → CH2C(O)CHC(CH)O* + H*", "values": "as above"}, {"step": "CH2C(O)CHC(CH)O* → CH2C(O)CHCO* + CH*", "values": "as above"}, {"step": "Rh(C2H4)2* → Rh(C2H4)* + C2H4*", "values": "as above"}, {"step": "CH2C(O)CHCO* → CH2C(CH)O* + CO*", "values": "as above"}, {"step": "CH2C(CH)O* → CH2C(C)O* + H*", "values": "as above"}, {"step": "CH2C(C)O* → CH2CO* + C*", "values": "as above"}, {"step": "Rh(C2H4)* → Rh* + C2H4*", "values": "as above"}, {"step": "CH2CO* → CHCO* + H*", "values": "as above"}, {"step": "CHCO* → CO* + CH*", "values": "as above"}, {"step": "C2H4* → C2H4(g)", "times": "2", "values": "as above"}, {"step": "CO* → CO(g)", "times": "2", "values": "as above"}, {"step": "CH* → C* + H*", "times": "1/2", "rev-vdW-DF2": [0.28, 1.03, 3.5, 5.2, 6.4], "r²SCAN+rVV10": [0.17, 0.98, 3.9, 5.6, 6.8], "optB88-vdW": [0.35, 1.09, 2.8, 4.6, 5.9], "RPBE": [0.37, 1.1, 2.7, 4.5, 5.9], "bonds_at_the_saddle": "C–H 1.61 Å", "log10_prefactor": 14.2}, {"step": "CH* + C* → CHC*", "times": "3/2", "rev-vdW-DF2": [0.45, 1.33, -1.1, 1.3, 3.1], "r²SCAN+rVV10": [0.57, 1.42, -2.1, 0.5, 2.4], "optB88-vdW": [0.45, 1.31, -1.0, 1.5, 3.2], "RPBE": [0.42, 1.3, -0.8, 1.6, 3.3], "bonds_at_the_saddle": "C–C 2.29 Å", "log10_prefactor": 13.0}, {"step": "CHC* → C2* + H*", "times": "3/2", "rev-vdW-DF2": [0.56, 1.32, 0.6, 2.9, 4.5], "r²SCAN+rVV10": [0.49, 1.31, 0.7, 2.9, 4.5], "optB88-vdW": [0.6, 1.36, 0.2, 2.6, 4.2], "RPBE": [0.59, 1.35, 0.3, 2.6, 4.2], "bonds_at_the_saddle": "C–H 1.63 Å", "log10_prefactor": 14.5}, {"step": "2 H* → H2*, with no saddle by assumption", "times": "7/2", "values": "as above"}, {"step": "H2* → H2(g)", "times": "7/2", "values": "as above"}, {"step": "Rh* → Rh(s)", "values": "as above"}]}, "by_thermodynamics": {"about": "Each reactant's most favourable overall reaction by itself or with the film, whatever its rate, among the calculated solids and this network's gases, by rev-vdW-DF2's free energy at 300 °C.", "Rh(C2H4)2(acac)": {"reaction": "Rh(C2H4)2(acac)(g) → Rh(s) + 17/4 C(s) + CO2(g) + 15/4 CH4(g)", "electronic energy, and free energy at 200, 300 and 400 °C with each gas at 1 bar, in eV": {"rev-vdW-DF2": [-3.92, -6.36, -6.82, -7.26], "r²SCAN+rVV10": [-3.89, -6.33, -6.79, -7.23], "optB88-vdW": [-3.87, -6.32, -6.78, -7.22], "RPBE": [-3.81, -6.25, -6.71, -7.15]}, "agreement": "The functionals agree on the sign at 300 °C, where they differ by up to 0.11 eV, or 2% of its mean size."}, "NH3": {"reaction": "NH3(g) → 3/2 H2(g) + 1/2 N2(g)", "electronic energy, and free energy at 200, 300 and 400 °C with each gas at 1 bar, in eV": {"rev-vdW-DF2": [0.84, -0.01, -0.12, -0.24], "r²SCAN+rVV10": [0.99, 0.14, 0.03, -0.09], "optB88-vdW": [0.77, -0.08, -0.19, -0.31], "RPBE": [0.8, -0.05, -0.16, -0.28]}, "agreement": "The functionals disagree on the sign at 300 °C, where they differ by up to 0.22 eV, or 176% of its mean size."}, "H2": "none"}, "decomposition_in_the_gas": {"method": "Single points in Gaussian bases in our DFT code, on PBE0-D3(BJ) structures, for the single steps that a search with the learned potential OrbMol-v2 found likeliest. Saddles have transition-state theory's rates, and bonds that break without one a ceiling, from rejoining at every collision. The rates are for 10 Pa of the vapour in 100 Pa of N2, and are forward ones alone, so less is lost where the products rejoin. Surfaces, chains and routes of several steps aren't counted, and can be far faster. Against 5 measured rates of silanes' and aluminium alkyls' eliminations at high pressure, the rates were off by a mean factor of 18.1 in ωB97M-V, 19.8 in PBE0-D3(BJ) and 86.0 in r²SCAN-D4. As free-energy barriers, in ωB97M-V, 8 differences between them of over 0.2 eV (0.68 on average) were 29% off, and 100% had the right sign. So ωB97M-V missed our pass mark (tenfold, with differences under 50% off and 85% right in sign). No transition metal's rate was checked, nor the slowing at low pressure. These rates aren't in the simulation.", "Rh(C2H4)2(acac)": {"fastest_at_400_°C": "Rh(C2H4)2(acac) → Rh(C2H4)(acac) + C2H4", "log10 of a ceiling on the calculated channels' forward rate per second at 200, 300 and 400 °C": {"ωB97M-V": [1.4, 4.4, 6.1], "PBE0-D3(BJ)": [0.0, 3.3, 5.5], "r²SCAN-D4": [-1.6, 2.0, 4.5], "ωB97M(2)": [-1.4, 2.2, 4.6], "CCSD(T)": [-1.0, 2.5, 4.9]}}, "NH3": {"fastest_at_400_°C": "NH3 → NH2 + H", "log10 of a ceiling on the calculated channels' forward rate per second at 200, 300 and 400 °C": {"ωB97M-V": [-38.2, -29.6, -23.6], "PBE0-D3(BJ)": [-36.8, -28.6, -22.7], "r²SCAN-D4": [-36.3, -28.1, -22.3], "ωB97M(2)": [-38.4, -29.8, -23.8], "CCSD(T)": [-37.9, -29.4, -23.5]}}, "H2": {"fastest_at_400_°C": "H2 → 2 H", "log10 of a ceiling on the calculated channels' forward rate per second at 200, 300 and 400 °C": {"ωB97M-V": [-39.8, -31.6, -25.8], "PBE0-D3(BJ)": [-38.0, -30.1, -24.5], "r²SCAN-D4": [-39.4, -31.3, -25.6], "ωB97M(2)": [-39.8, -31.6, -25.8], "CCSD(T)": [-40.2, -31.9, -26.1]}}}}, "simulated_growth": {"about": "Simulated every 25 °C. Growth is the metal's atoms a nm² in the last cycle, and counts from 0.15. It's unlimited, as in chemical vapour deposition, if it's over 30 or if a dose of the precursor by itself still deposits over a quarter as much after 200 to 1,900 s of it, on the shared steps, which lack any traps or routes that this cycle's add. That deposit may then still be changing, by tenfold or more. What one reactant deposits otherwise is named at about that share, and etching is a net loss of the metal. Such rates assume an endless supply of gas. Self-limited growth needn't be saturated, since the cycle may clear the residues that stop a reactant by itself. A window is where growth is self-limited, the metal's share of the deposit is within 9 at.% of the film's, the precursor doesn't go on depositing with its residues, and no foreign solid is named. One is named only if it's favoured at the end of every dose (in unlimited growth, of the precursor's), among the elements and the incomplete set of compounds, nearly all binary, that were calculated. The face also has to hold over one atom a nm² of each of its foreign elements, even if only in whole ligands, so a solid may be favoured within a window too. Of several, the one that gains most for each of its atoms is named, though another may be more stable. All four functionals put every checked deposition from a halide, a carbonyl or RuO4 too far uphill, by about half of its enthalpy's mean size, so a lack of growth, or etching, may be false even where they agree.", "doubt": "The precursor's carbon has no sink in the model's main runs, so any that stays shuts the face, and limits the growth by assumption. A lack of deposition by the precursor alone, or a window's upper end, is therefore no sign that it's stable. In the other limit, if its carbon can also become graphite with no barrier, which may be too easy, the precursor alone first goes on depositing at 150 °C in rev-vdW-DF2. Only bare C atoms and chains become graphite, so any other fragments can jam the face, and delay that by over 100 K.", "rev-vdW-DF2": {"outcomes": {"50 °C": "no growth of Rh, with solid C favoured", "75 to 100 °C": "no growth of Rh", "125 °C": "self-limited growth", "150 °C": "self-limited growth, with solid C favoured", "175 to 650 °C": "self-limited growth"}, "°C": [100, 150, 200, 250, 300, 350, 400], "Rh in a cycle": [0.026, 0.78, 1.4, 1.5, 2.0, 2.3, 2.5], "Rh from the precursor alone, with no sink for its carbon": [0, 0, 0, 0, 0, 0, 0], "Rh from the precursor alone, if its residues can form solids, and its carbon graphite, with no barrier": [0.028, 0.38, 3.2, 44, 410, 2700, 13000], "C left in broken ligands by its first dose": [14, 13, 10, 9.7, 10, 10, 10], "at_100_°C_where_the_cycles_give_no_growth": {"left_on_each_nm2": {"CO*": 12, "H*": 0.15, "N*": 0.054}, "most_limiting_step": "CO* → CO(g), in the dose and purge of NH3. Its barrier on the bare face is 2.10 eV. Made ten times faster both ways, it raises the growth a few cycles later from 0.026 to 0.14, the most of 20 tried that pile up no residue. Over the last 20 of 200 more cycles the mean growth is 0.15 with that haste, and 0.026 without."}}, "r²SCAN+rVV10": {"outcomes": {"50 to 75 °C": "no growth of Rh, with solid C favoured", "100 to 150 °C": "no growth of Rh", "175 to 650 °C": "self-limited growth"}, "°C": [100, 150, 200, 250, 300, 350, 400], "Rh in a cycle": [0.01, 0.12, 1.7, 2.1, 2.0, 2.4, 2.7], "Rh from the precursor alone, with no sink for its carbon": [0, 0, 0, 0, 0, 0.0064, 0.0066], "Rh from the precursor alone, if its residues can form solids, and its carbon graphite, with no barrier": [0.016, 0.027, 1.5, 25, 250, 1800, 8900], "earlier_cycles_that_did_grow_where_the_last_doesn't,_if_ten_or_more": {"150 °C": 29}, "C left in broken ligands by its first dose": [16, 15, 12, 12, 11, 11, 12], "at_150_°C_where_the_cycles_give_no_growth": {"left_on_each_nm2": {"CO*": 11, "H*": 1.2, "N*": 0.58, "CH*": 0.2}, "most_limiting_step": "CO* → CO(g), in the dose and purge of Rh(C2H4)2(acac). Its barrier on the bare face is 2.30 eV. Made ten times faster both ways, it raises the growth a few cycles later from 0.12 to 0.38, the most of 25 tried that pile up no residue. Over the last 20 of 200 more cycles the mean growth is 0.41 with that haste, and 0.12 without."}}, "optB88-vdW": {"outcomes": {"50 to 100 °C": "no growth of Rh, with solid C favoured", "125 to 150 °C": "self-limited growth, with solid C favoured", "175 to 650 °C": "self-limited growth"}, "°C": [100, 150, 200, 250, 300, 350, 400], "Rh in a cycle": [0.085, 1.4, 2.4, 2.1, 2.2, 2.7, 3.1], "Rh from the precursor alone, with no sink for its carbon": [0, 0, 0, 0.0062, 0.011, 0.013, 0.017], "Rh from the precursor alone, if its residues can form solids, and its carbon graphite, with no barrier": [0.0087, 0.78, 13, 170, 1400, 8500, 39000], "C left in broken ligands by its first dose": [15, 13, 12, 11, 11, 11, 11], "at_100_°C_where_the_cycles_give_no_growth": {"left_on_each_nm2": {"CO*": 9.9, "CH3C*": 0.87, "NH*": 0.065}, "most_limiting_step": "CO* → CO(g), in the dose and purge of NH3. Its barrier on the bare face is 2.00 eV. Made ten times faster both ways, it raises the growth a few cycles later from 0.084 to 0.34, the most of 2 tried that pile up no residue. Over the last 20 of 200 more cycles the mean growth is 0.2 with that haste, and 0.075 without."}}, "RPBE": {"outcomes": {"50 to 650 °C": "no growth of Rh"}, "°C": [100, 150, 200, 250, 300, 350, 400], "Rh in a cycle": [0, 0, 0, 0, 0, 0, 0], "Rh from the precursor alone, with no sink for its carbon": [0, 0, 0, 0, 0, 0, 0], "Rh from the precursor alone, if its residues can form solids, and its carbon graphite, with no barrier": [0, 0, 0, 0, 0, 0, 0], "C left in broken ligands by its first dose": [0, 0, 0, 0, 0, 0, 0], "at_400_°C_where_the_cycles_give_no_growth": {"left_on_each_nm2": {"N*": 1.5}, "most_limiting_step": "Rh(C2H4)2(acac)* → Rh(C2H4)2* + acac*, in the dose and purge of Rh(C2H4)2(acac). Its barrier on the bare face is 0.38 eV. Made ten times faster both ways, it raises the growth a few cycles later from 4.2e-08 to 3.6e-07, the most of 35 tried that pile up no residue. Over the last 20 of 200 more cycles the mean growth is 3.6e-07 with that haste, and 4.2e-08 without."}}, "rev-vdW-DF2, if every adsorbate crowds every other": {"50 to 100 °C": "no growth of Rh, with solid C favoured", "125 to 175 °C": "self-limited growth, with solid C favoured", "200 to 650 °C": "self-limited growth"}}, "one_simulated_cycle": {"about": "Cycle 3 of rev-vdW-DF2's simulation at 275 °C, on each nm². Only the largest amounts are given.", "doses": [{"dose": "Rh(C2H4)2(acac)", "gases_given_off_less_taken_up": {"H2(g)": 8.3, "CO(g)": 3.5, "Rh(C2H4)2(acac)(g)": -1.7, "C2H4(g)": 1.2, "CH2CO(g)": 0.019}, "left_after_its_purge": {"CH*": 2.5, "CHC*": 2.1, "N*": 1.3, "C2*": 1.1, "C*": 0.79}}, {"dose": "NH3", "gases_given_off_less_taken_up": {"H2(g)": 8.2, "NH3(g)": -5.9, "HCN(g)": 2.7, "C2H2(g)": 0.0076}, "left_after_its_purge": {"N*": 4.5, "CH*": 2.5, "C*": 2.4, "CHC*": 0.68, "C2*": 0.41}}, {"dose": "H2", "gases_given_off_less_taken_up": {"H2(g)": -17, "CH4(g)": 7.0, "NH3(g)": 3.2, "C2H4(g)": 0.019}, "left_after_its_purge": {"N*": 1.3, "C*": 0.1}}]}, "simulated_window_up_to_400_°C": {"rev-vdW-DF2": "125 and 175 to 400 °C", "r²SCAN+rVV10": "175 to 400 °C", "optB88-vdW": "175 to 400 °C", "RPBE": "none", "agreement": "The functionals disagree on whether there is one.", "rev-vdW-DF2, if every adsorbate crowds every other": "200 to 400 °C", "what the precursor's own deposition leaves of each window if its carbon can also become graphite with no barrier": {"rev-vdW-DF2": "125 °C", "r²SCAN+rVV10": "175 °C", "optB88-vdW": "none"}, "caveat": "Within rev-vdW-DF2's window, a long dose of the precursor by itself favours solid C. It might go on decomposing on that solid, which the model can't show, so a real window may end far lower.", "solids_within_a_cycle": "At 275 °C rev-vdW-DF2 favours solid C after Rh(C2H4)2(acac), by 1.03 eV an atom; and C after NH3, by 0.94 eV an atom. The model keeps such atoms on top, for another dose to remove, so a real film may be less pure, or that solid.", "self-limited growth, without the window's other conditions": {"rev-vdW-DF2": "125 to 400 °C", "r²SCAN+rVV10": "175 to 400 °C", "optB88-vdW": "125 to 400 °C", "RPBE": "none"}}}